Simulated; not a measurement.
{"formula": "Au11In9", "space_group": "C2/m", "property": "Mössbauer parameters", "of": {"nucleus": "197Au"}, "method": {"name": "r²SCAN", "program": "dft", "known_error": "Those of linear gold(I) were 11 to 38% too small, and those of square-planar gold(III) up to 1.9 mm/s off, most of all where the measured one is near zero."}, "notes": ["Spin–orbit coupling is left out, which can move the gradients at and beside Au and In. In our tests it moved some heavy elements' by next to nothing, and Bi's in Bi₂Se₃ by over half.", "Where the asymmetry is near 1, the signs and Vzz's axis say little.", "The line was fitted to shifts from −1.47 to +2.45 mm/s, so one outside that range may be further off."], "structure": {"cell": {"a": 13.794, "b": 4.444, "c": 14.34, "beta": 107.18}, "sites": [["Au", "2a", 0, 0, 0], ["Au", "4i", 0.0341, 0, 0.6408], ["Au", "4i", 0.1379, 0, 0.8938], ["Au", "4i", 0.259, 0, 0.7561], ["Au", "4i", 0.3725, 0, 0.6125], ["Au", "4i", 0.4822, 0, 0.8598], ["In", "2d", 0, 0.5, 0.5], ["In", "4i", 0.1138, 0, 0.2507], ["In", "4i", 0.1693, 0, 0.5254], ["In", "4i", 0.3426, 0, 0.9722], ["In", "4i", 0.3665, 0, 0.2409]], "relaxed_in": "r²SCAN", "starting_structure": "a guess, made by putting other elements into another crystal's structure, and relaxing or resizing it with learned potentials"}, "values": {"sites": {"Au1": {"isomer_shift_mm_per_s": null, "quadrupole_splitting_mm_per_s": -2.07, "Vzz_1e21_V_per_m2": -17.7, "asymmetry": 0.81, "Vzz_axis": "towards a neighbouring Au"}, "Au2": {"isomer_shift_mm_per_s": null, "quadrupole_splitting_mm_per_s": 1.01, "Vzz_1e21_V_per_m2": 8.74, "asymmetry": 0.73, "Vzz_axis": "at 65° to its shortest bond (to In)"}, "Au3": {"isomer_shift_mm_per_s": null, "quadrupole_splitting_mm_per_s": -1.57, "Vzz_1e21_V_per_m2": -14.4, "asymmetry": 0.4, "Vzz_axis": "towards a neighbouring Au"}, "Au4": {"isomer_shift_mm_per_s": null, "quadrupole_splitting_mm_per_s": -0.94, "Vzz_1e21_V_per_m2": -8.53, "asymmetry": 0.49, "Vzz_axis": "at 55° to its shortest bond (to In)"}, "Au5": {"isomer_shift_mm_per_s": null, "quadrupole_splitting_mm_per_s": -0.79, "Vzz_1e21_V_per_m2": -7.12, "asymmetry": 0.56, "Vzz_axis": "towards a neighbouring In"}, "Au6": {"isomer_shift_mm_per_s": null, "quadrupole_splitting_mm_per_s": 0.96, "Vzz_1e21_V_per_m2": 9.07, "asymmetry": 0.04, "Vzz_axis": "at 59° to its shortest bond (to In)"}}}, "ground_state": {"method": "r²SCAN", "program": "dft", "energy_above_hull_meV_per_atom": 44, "magnetic_order": "none"}, "notes_on_the_results": {"notes": ["The parameters are for atoms at rest. Velocities are for the γ ray of 77.3 keV. The splitting has the sign of eQVzz, for the ground level's tabulated quadrupole moment Q of +547 mb (Stone, IAEA, INDC(NDS)-0833, 2021). A site's number counts its element's sites in the structure's order.", "At Au1 the isomer shift comes out as +0.51 mm/s.", "At Au2 the isomer shift comes out as +2.60 mm/s.", "At Au3 the isomer shift comes out as +1.94 mm/s.", "At Au4 the isomer shift comes out as +1.28 mm/s.", "At Au5 the isomer shift comes out as +2.25 mm/s.", "At Au6 the isomer shift comes out as +1.82 mm/s.", "By Löwdin's projections in the DFT code, Au1's d orbitals hold 9.72 electrons, and dxy + dx²−y² − (dxz + dyz)/2 − dz² is +0.02, with z along the axis of Vzz; Au3's d orbitals hold 9.67 electrons, and dxy + dx²−y² − (dxz + dyz)/2 − dz² is 0.00, with z along the axis of Vzz; Au6's d orbitals hold 9.68 electrons, and dxy + dx²−y² − (dxz + dyz)/2 − dz² is −0.01, with z along the axis of Vzz. These counts move charge from anions to cations, so they compare only between sites with like neighbours, and to about 0.03 electron. A positive imbalance makes Vzz more positive, but uneven p orbitals, which aren't counted, often outweigh it.", "The isomer shift is against a source in Pt, from the density at the nucleus by a straight line that is fitted to the measured shifts of 12 sites. It misses those by nearly a fifth of their range, so the shift isn't given as a value."]}, "run_times": {"this_property": ["r²SCAN single point with electric field gradients (20 atoms, 480 k-points): 73 s on 16 vCPUs (Intel Xeon).", "r²SCAN single point with electric field gradients on a coarser k-mesh as a check (20 atoms, 240 k-points): 27 s on 16 vCPUs (Intel Xeon).", "r²SCAN single point (20 atoms, 240 k-points): 80 s on 16 vCPUs (Intel Xeon).", "Together these used 48 vCPU-minutes."]}}